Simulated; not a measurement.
{"material": "amorphous Si₆₅Zn₃₅ oxide", "family": "silicate glasses and oxynitrides", "design": {"base": "Si", "second": "Zn", "second_percent": 35, "third": null, "third_percent": 0, "fourth": null, "fourth_percent": 0, "nitrogen": 0}, "nominal_atomic_percent": {"O": 62.26, "Si": 24.53, "Zn": 13.21}, "method": "The learned potential PET-MAD-S 1.6 cooled 6 melts of about 98 atoms (starting temperature 3700 to 4300 K) at 81 to 95 K/ps, with its pressure corrected to DFT's, to 45% of their starting temperature, and then to 300 K in a few ps. r²SCAN+rVV10 then relaxed each glass's atoms and volume at 0 K. Springs kept the hot anions from pairing. So fast a quench leaves more disorder than a real glass has, and the composition may really crystallise or unmix. VASP then calculated the cells in r²SCAN+rVV10 at one k-point, without spin. A cell counts as relaxed if no force is over 0.15 eV/Å. A learned potential proposes how the ions follow a strain or a field, and directions in which it slides are pinned. That can leave one cell's modulus a fifth too high. The moduli are Voigt's averages, an upper bound. Neighbours are counted within 1.32 times the cation's usual distance to its three nearest anions, and their means are over the cations. The mean bond length averages each kind of bond's median. The formation energy is from the elements' crystals and molecules, whose runs had their own cutoff and k-meshes, with no correction. The electrons' responses are plain r²SCAN's. The spectrum is of independent electrons on a finer mesh, with the empty bands raised by HSE06's shift. Tauc's line is fitted where α is 30,000 to 200,000 per cm, and no gap is given where it ends well below the cells' lowest transitions. The index is at 633 nm, from ε∞ in a finite field, with that spectrum's dispersion.", "check_against_measurements": {"summary": "Against measurements on dense films and bulk glasses of oxides and oxynitrides, this method's mean error, and its root-mean-square error in a change, were: density 1% low and 5% (45 cases); Young's modulus 18% low and 21% (29 cases); index 1% high and 3% (34 cases); dielectric constant κ 3% low and 37% (76 cases); Tauc gap 13% low and 23% (31 cases, and 1 with no value). Over amorphous materials of all sorts, they were 1% high and 2% for 50 bond lengths, and 1% high and 13% for 53 coordination numbers. No formation energy or thermal conductivity was compared.", "properties": {"density": {"bar": "met", "least_change_taken_as_resolved": "12%"}, "Young's modulus": {"bar": "missed, with an error in a change of 21% (23% among films), against a bar of 11% and 64% for predicting no change", "least_change_taken_as_resolved": "26%"}, "refractive index": {"bar": "missed, with an error in a change of 4.1% among films, against a bar of 3.5% and 19% for predicting no change", "least_change_taken_as_resolved": "7%"}, "dielectric constant κ": {"bar": "missed, with an error in a change of 37% (45% among films), against a bar of 15% and 90% for predicting no change", "least_change_taken_as_resolved": "57%"}, "Tauc gap": {"bar": "missed, with an error in a change of 23%, against a bar of 9% and 39% for predicting no change", "least_change_taken_as_resolved": "26%"}, "mean bond length": {"bar": "missed, with an error in a change of 2.7% among films, against a bar of 2% and 22% for predicting no change", "least_change_taken_as_resolved": "4%"}, "mean coordination number": {"bar": "missed, with an error in a change of 13% (15% among films), against a bar of 10% and 69% for predicting no change", "least_change_taken_as_resolved": "17%"}}}, "density_g_per_cm3": {"mean": 3.028, "standard_error": 0.045, "cells": 6}, "youngs_modulus_gpa": {"mean": 63.579, "standard_error": 2.878, "cells": 6}, "refractive_index": {"mean": 1.581, "standard_error": 0.008, "cells": 4}, "static_dielectric_constant": {"mean": 6.061, "standard_error": 0.259, "cells": 4}, "tauc_gap_ev": {"mean": 4.448, "standard_error": 0.111, "cells": 4}, "mean_coordination": {"mean": 3.982, "standard_error": 0.015, "cells": 6}, "mean_bond_length_angstrom": {"mean": 1.743, "standard_error": 0.002, "cells": 6}, "formation_energy_ev_per_atom": {"mean": -2.585, "standard_error": 0.005, "cells": 6}, "reuss_lower_bound_on_youngs_modulus_gpa": 56.914, "neighbours": {"O": {"Si": {"number": 1.576, "median_distance_angstrom": 1.622}, "Zn": {"number": 0.837, "median_distance_angstrom": 1.972}}, "Si": {"O": {"number": 4.0, "median_distance_angstrom": 1.622}}, "Zn": {"O": {"number": 3.949, "median_distance_angstrom": 1.972}}}, "spectrum": {"note": "Near and below the gap it includes the defect states that so fast a quench leaves.", "photon_energy_ev": [3.4, 3.9, 4.4, 4.9, 5.4, 5.9, 6.4, 6.9, 7.4], "epsilon_2": [0.0, 0.0, 0.003, 0.025, 0.057, 0.187, 0.309, 0.402, 0.485]}, "notes_on_the_results": {"remarks": ["HSE06's highest filled and lowest empty levels at Γ, which may be a defect's, lie 4.35, 5.05, 4.64, 5.05 eV apart in the cells. It puts the six levels on each side of the gap 1.34 eV further apart, on average, than r²SCAN does.", "Tauc's line is fitted to the cells' mean r²SCAN spectrum of independent electrons, raised by that much, where α is 30,000 to 200,000 cm⁻¹. α first reaches 10,000 cm⁻¹ at 5.45 eV and 100,000 cm⁻¹ at 7.30 eV.", "The cells' own indices are 1.589, 1.593, 1.558, 1.585, and those cells' mean density is 3.052 g/cm³."]}, "run_times": ["melt and quench on the learned potential PET-MAD-S 1.6 (with VASP's single points, to correct its pressure), 6 runs (98 to 101 atoms): 3,765 to 8,318 s each on 4 vCPUs (AMD EPYC, Intel Xeon).", "r²SCAN+rVV10 relaxation in VASP, 6 runs (98 to 101 atoms): 689 to 4,106 s each on 16 vCPUs (AMD EPYC, Intel Xeon).", "r²SCAN response to a field in VASP, 4 runs (98 to 101 atoms): 1,002 to 2,077 s each on 16 vCPUs (AMD EPYC, Intel Xeon).", "r²SCAN+rVV10 force constants in VASP, 4 runs (98 to 101 atoms): 1,300 to 1,923 s each on 16 vCPUs (AMD EPYC).", "r²SCAN+rVV10 elastic constants in VASP, 6 runs (98 to 101 atoms): 1,594 to 3,095 s each on 16 vCPUs (AMD EPYC, Intel Xeon).", "HSE06 levels in VASP, 4 runs (98 to 101 atoms): 125 to 231 s each on 16 vCPUs (AMD EPYC, Intel Xeon).", "r²SCAN optical spectrum in VASP, 4 runs (98 to 101 atoms): 393 to 773 s each on 16 vCPUs (AMD EPYC, Intel Xeon).", "r²SCAN response to a field in VASP (again, by damped steps, as the Born charges had missed their sum rule), 2 runs (98 atoms): 1,152 to 1,429 s each on 16 vCPUs (Intel Xeon)."]}